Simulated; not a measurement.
{"formula": "Li4Np3S8", "space_group": "R-3m", "property": "magnetic ground state among collinear orders", "method": {"name": "r²SCAN", "program": "dft", "known_error": "On compounds of Ce, Yb and the actinides in our tests, it told rightly whether a magnet has a net moment or is an antiferromagnet in 29 of 41, and gave moments to 30 of 43 that have no magnetic order."}, "notes": ["The moments are spins alone, and a site's is that within a sphere whose radius is about 0.4 of its atom's shortest bond.", "A label such as S2 counts that element's sites, in the structure's order.", "The values with spin–orbit coupling rest on a further run, with no atom moved and the spins started along c. All the others leave it out. A small change in an actinide's spin doesn't show that the coupling matters little.", "A partly filled 5f shell has several states in r²SCAN, and a calculation can end in one that is up to 0.1 eV per atom above the lowest, with another gap and another ranking of the magnetic orders.", "The moments on neptunium are the spins alone, without the orbital moment, which opposes the spin and is usually as large or larger. The real moments on neptunium, and their order, may be quite different, or they may vanish.", "The fillings of the 5f orbitals in these states weren't compared, so some of the difference between them may not be a coupling of the spins.", "r²SCAN puts the filled 5f levels of neptunium too high and the empty ones too low, so the real gap may be much wider than r²SCAN's.", "With spin–orbit coupling a gap in r²SCAN is usually too narrow, so it needn't be nearer the real one than the gap without."], "caution": "Some of these results are doubtful; see the notes after them.", "values": {"magnetic_order": "antiferromagnetic", "kind_of_order_is_decided_in_this_method": true, "net_moment_μB_per_formula_unit": 0.0, "site_moments_μB": {"Np": [2.92, -2.92], "S2": [0.07, -0.07, 0.0]}, "with_spin_orbit": {"sizes_of_spin_moments_μB": {"Np": 2.75}}, "without_it_on_the_same_k_points": {"sizes_of_spin_moments_μB": {"Np": 2.92}}, "list_of_orders": [{"order": "the ground state's order (spins opposed in 2/3 of the Np–Np pairs at 3.94 Å, 1/3 at 6.83 Å and 1/3 at 6.85 Å)", "energy_meV_per_magnetic_atom": -43}, {"order": "spins opposed in 2/3 of the Np–Np pairs at 3.94 Å, 1/3 at 6.83 Å and 2/3 at 6.85 Å", "energy_meV_per_magnetic_atom": -43}, {"order": "spins opposed in 2/3 of the Np–Np pairs at 3.94 Å, 2/3 at 6.83 Å and 1/3 at 6.85 Å", "energy_meV_per_magnetic_atom": -39}, {"order": "spins opposed in 2/3 of the Np–Np pairs at 3.94 Å, 2/3 at 6.83 Å and 2/3 at 6.85 Å", "energy_meV_per_magnetic_atom": -39}, {"order": "parallel spins", "energy_meV_per_magnetic_atom": 0}]}, "structure": {"cell": {"a": 7.891, "c": 19.399}, "sites": [["Li", "3a", 0, 0, 0], ["Li", "3b", 0, 0, 0.5], ["Li", "6c", 0, 0, 0.365], ["Np", "9d", 0.5, 0, 0.5], ["S", "6c", 0, 0, 0.2425], ["S", "18h", 0.1631, 0.8369, 0.0906]], "relaxed_in": "r²SCAN", "starting_structure": "a calculated one from the Alexandria database"}, "ground_state": {"method": "r²SCAN", "program": "dft", "energy_above_hull_meV_per_atom": 57}, "notes_on_the_results": {"notes": ["By their coarse meshes of k-points, the list's energies can be several meV off.", "Spins are opposed in 2/3 of the Np–Np pairs at 3.95 Å. The spins form (110) layers 2.0 Å apart, two up and two down.", "This is the lowest state found from seven collinear starts. The list's distances and energies, per Np, are from rougher runs with fewer k-points, on the structure relaxed from parallel spins. With the two compared states relaxed and with the full k-points, this state lies 43 meV per Np below parallel spins. The list leaves out further states, from +107 up.", "In its magnetic order, a distortion shifts atoms by up to 0.01 Å, which is averaged out in the structure that is given."]}}